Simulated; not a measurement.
{"formula": "V2S", "space_group": "P4/nmm", "property": "one free layer's structure and bands, and the energy to peel it off the crystal", "method": {"name": "r²SCAN+rVV10", "program": "dft", "known_error": "Layers with moments or a Hubbard U are all but untested against measurement, and in our tests of r²SCAN+rVV10 on others its exfoliation energies lay within the wide scatter of measurements for three crystals and 35% under the one measurement for a fourth, and of gapless layers only graphene has been compared, whose work function it put 0.3 eV too low."}, "notes": ["The layer's values leave out spin–orbit coupling.", "The free layer keeps the order of spins that it has within the crystal, though the crystal as a whole is antiferromagnetic, and no other was tried.", "r²SCAN can give a metal moments that the real one lacks, so the layer's may be false, and so may the bands that it has with them.", "The shortest contact between the crystal's layers is S–S.", "The layer was relaxed with about 14 Å of vacuum between its images, keeping its symmetry, and wasn't tested for distortions or unstable vibrations. Its cell is converged to about 0.3% by its stress, with any steps made between relaxations in fixed cells.", "The space group and the ground state are the bulk crystal's, as are the sizes of the errors in the later notes, though their warnings about the method hold for the layer too."], "caution": "The crystal's structure or ground state is in some doubt; see the notes after the results.", "values": {"exfoliation_energy_meV_per_Å2": 35.6, "exfoliation_energy_meV_per_atom": 56, "layer_band_gap_eV": 0.0, "layer_states_at_fermi_level_per_eV_per_atom": 0.59, "layer_work_function_eV": 4.45, "layer_magnetic_order": "ferrimagnetic", "layer_net_moment_μB_per_formula_unit": 0.37, "layer_thickness_between_outermost_nuclei_Å": 6.38, "layer_strain_when_freed_percent": 0.0, "layer_spacing_in_the_crystal_Å": 9.04, "shortest_contact_between_layers_Å": 3.46}, "structure": {"free_layer": {"layer_group_in_its_standard_setting": "p4/nmm", "cell": {"a": 3.075, "b": 3.075, "gamma": 90.0}, "columns": ["element", "x", "y", "height_Å", "moment_within_its_sphere_μB"], "atoms": [["V", 0.5, 0.5, -2.209, 0.71], ["V", 0.0, 0.0, -0.69, -0.37], ["V", 0.5, 0.5, 0.69, -0.37], ["V", 0.0, 0.0, 2.209, 0.71], ["S", 0.0, 0.0, -3.19, -0.03], ["S", 0.5, 0.5, 3.19, -0.03]], "relaxed_in": "r²SCAN+rVV10"}, "bulk_crystal": {"origin_choice": 2, "cell": {"a": 3.075, "c": 9.043}, "sites": [["V", "2c", 0.25, 0.25, 0.0757], ["V", "2c", 0.25, 0.25, 0.7545], ["S", "2c", 0.25, 0.25, 0.3511]], "relaxed_in": "r²SCAN+rVV10", "starting_structure": "a guess, made by putting other elements into a structure that a learned potential had relaxed, and scaling its cell"}}, "ground_state": {"method": "r²SCAN+rVV10", "program": "dft", "energy_above_hull_meV_per_atom": 151, "magnetic_order": "antiferromagnetic", "kind_of_order_is_decided_in_this_method": false}, "notes_on_the_results": {"notes": ["The remaining notes are on the crystal's structure and ground state.", "The magnetic order is undecided, since the lowest states are too close to rank with confidence. DFT often gives a metal weak moments that the real one lacks, so this one's may not be real."]}, "run_times": {"this_property": ["r²SCAN+rVV10 single point, 2 runs (12 atoms, 1,296 k-points, spin-polarised): 19 s to 1.8 min each on 16 vCPUs (AMD EPYC).", "r²SCAN+rVV10 single point, 2 runs (6 atoms, 324 k-points, spin-polarised, cell with vacuum): 18 to 20 s each on 4 vCPUs (AMD EPYC).", "r²SCAN+rVV10 relaxation in a fixed cell, 2 runs (6 atoms, 324 k-points, spin-polarised, cell with vacuum): 11 s (4 steps) and 15 s (5 steps) on 16 vCPUs (AMD EPYC).", "r²SCAN+rVV10 single point with band energies (6 atoms, 324 k-points, bands at 147 k-points, spin-polarised, cell with vacuum): 16 s on 16 vCPUs (AMD EPYC).", "Together these used 48 vCPU-minutes."]}}